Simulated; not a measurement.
{"formula": "ScPd2Sn", "space_group": "Fm-3m", "property": "relaxed structure and formation energy", "method": {"name": "r²SCAN", "program": "dft", "known_error": "On alloys and other crystals with few anions or none in our tests, it missed measured formation enthalpies by 0.05 eV per atom and volumes by 1.5% on average."}, "notes": ["A learned potential took the relaxation's first steps, and DFT finished it. No distortion of lower symmetry was looked for, except any that an order of spins or orbitals brings, so the crystal may be unstable against one.", "The values with spin–orbit coupling rest on a further run, with no atom moved. All the others leave it out.", "The hull is built from a list of measured and predicted phases of these elements, in the same method. Most of those were relaxed by a learned potential and then loosely by DFT, which in a few left the potential's cell as it was.", "In our tests the cohesive energies of 22 transition metals missed by 0.4 eV per atom on average, and a compound carries its elements' errors in proportion.", "The states at the Fermi level are averaged over about 0.1 eV.", "Our list of phases has no other structure of this formula, so none was compared.", "r²SCAN puts grey tin, the reference for Sn, about 0.1 eV per atom too far below white tin, the metal (against the real difference in Mehl et al., arXiv:2010.07168). So a metal's formation energy can be about 0.1 eV too high for each Sn atom, as our fit to measured intermetallics also finds, with a wide scatter. That changes its energy above the hull only where elemental Sn is a competing phase."], "structure": {"cell": {"a": 6.539}, "sites": [["Sc", "4a", 0, 0, 0], ["Pd", "8c", 0.25, 0.25, 0.25], ["Sn", "4b", 0.5, 0.5, 0.5]], "relaxed_in": "r²SCAN", "before_relaxation": {"source": "a measured one from the Crystallography Open Database", "space_group": "Fm-3m", "cell": {"a": 6.503}, "sites": [["Sc", "4a", 0, 0, 0], ["Pd", "8c", 0.25, 0.25, 0.25], ["Sn", "4b", 0.5, 0.5, 0.5]]}}, "values": {"formation_energy_eV_per_atom": -0.888, "energy_above_hull_meV_per_atom": 0, "cohesive_energy_eV_per_atom": 4.76, "band_gap_eV": 0.0, "states_at_fermi_level_per_eV_per_atom": 0.42, "unenhanced_sommerfeld_coefficient_mJ_per_K2_per_mol_of_atoms": 1.0, "density_g_per_cm3": 8.94, "volume_Å3_per_atom": 17.48, "magnetic_order": "none", "formation_energy_with_spin_orbit_eV_per_atom": -0.883, "band_gap_with_spin_orbit_eV": 0.0, "states_at_fermi_level_with_spin_orbit_per_eV_per_atom": 0.43, "dimensions_of_bonding": 3, "is_polar": false, "nearest_neighbours_Å": {"Pd–Sn": 2.83, "Sc–Pd": 2.83}, "neighbours": {"Sc": "8 Pd at 2.83 Å and 6 Sn at 3.27 Å", "Pd": "4 Sc at 2.83 Å, 4 Sn at 2.83 Å and 6 Pd at 3.27 Å", "Sn": "8 Pd at 2.83 Å and 6 Sc at 3.27 Å"}, "lowest_mixture_of_other_formulas": [{"formula": "Sc2Pd3Sn2", "space_group": "R3m", "share_of_atoms": 0.583, "formation_energy_eV_per_atom": -0.884, "structure_is_by_analogy": true}, {"formula": "ScPd3Sn", "space_group": "Cmcm", "share_of_atoms": 0.417, "formation_energy_eV_per_atom": -0.807, "structure_is_from": "Alexandria"}], "energy_above_that_mixture_meV_per_atom": -36}, "measured": ["Measured at an unlisted temperature: a = 6.503 Å (Malik et al., Physical Review B 31, 6971, 1985; COD 1522424). The relaxed volume is 1.7% larger.", "The measured resistivity is 86.38 μΩ cm, at 300 K, by the van der Pauw method, on a slice of an ingot (Johnson, thesis, 1984).", "The measured superconducting critical temperature is 2.25 K, by transport measurements (quoted by Guo et al., arXiv:1811.06401, 2018).", "Measured: band gap 0 eV (BiF3 type, a metal, no gap).", "Measured: volume 17.19 Å³/atom (diffraction)."], "notes_on_the_results": {"notes": ["The formation energy is relative to hcp Sc (ferromagnetic in r²SCAN, unlike the real metal; the moments lower it by about 40 meV per atom), fcc Pd (ferromagnetic in r²SCAN, unlike the real metal; the moments lower it by about 10 meV per atom) and grey Sn.", "The relaxed crystal is itself among the listed phases, one from the Materials Project, and the Materials Project or the COD lists a sample in its space group.", "No lower state came from starting with parallel or opposed spins."]}, "run_times": {"relaxation_and_ground_state": ["r²SCAN single point, 7 runs: from 1 s (4 atoms, 8×8×8 k-mesh, light settings) to 53 s (8 atoms, 256 k-points, spin-polarised, light settings) on 4 vCPUs, summing to 82 s.", "r²SCAN relaxation, 2 runs (4 atoms, 4 steps): 5 s (8×8×8 k-mesh) and 29 s (15×15×15 k-mesh) on 4 vCPUs.", "r²SCAN single point with band energies (4 atoms, 9×9×9 k-mesh, bands at 108 k-points): 3 s on 4 vCPUs (AMD EPYC).", "r²SCAN single point with density of states (4 atoms, 2,000 k-points): 4 s on 4 vCPUs (AMD EPYC).", "r²SCAN+SOC single point with density of states (4 atoms, 2,000 k-points): 21 s on 16 vCPUs (AMD EPYC).", "Together these used 14 vCPU-minutes."]}}